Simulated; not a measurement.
{"series": "Responses to fields and strains: AlN with 8 X on cation sites and 8 Ti on cation sites, in a cell of 48 formula units, stress-free", "what_changes": "the element X", "about": "These values are gathered from the members' own records, and the series may have further members that aren't given here. A pair of members is compared in the methods that have both. The methods disagree on it if two put it in opposite orders, each by more than any stated margin, and it's otherwise too close to tell if one is within that margin. Signs are counted likewise. A percentage is null where the mean size is within the margin. Agreement between methods doesn't show that they're right.", "quantities": [{"quantity": "the wurtzite phase's static permittivity along c", "methods_and_checks": ["DFT, for one domain at 0 K, from structures that the learned potential PET-MAD proposed. Each functional has its own relaxations. Against measurements, the static permittivity of stress-free cells in r²SCAN+rVV10 had errors of −35 to +15% (9 values) in AlN and its alloys."], "members": [{"member": "Mg", "r²SCAN+rVV10": 11.67, "r²SCAN": 11.68, "PBEsol": 12.6, "LDA": 12.36, "HSE06": 11.55}, {"member": "Ca", "r²SCAN+rVV10": 12.68, "r²SCAN": 12.95, "PBEsol": 13.55, "LDA": 13.16, "HSE06": 13.23}, {"member": "Zn", "r²SCAN+rVV10": 12.3, "r²SCAN": 12.35, "PBEsol": 13.28, "LDA": 12.98, "HSE06": 12.12}, {"member": "Be", "r²SCAN+rVV10": 13.95, "r²SCAN": 13.96, "PBEsol": 14.97, "LDA": 14.78, "HSE06": 13.82}, {"member": "Sr", "note": "No value in r²SCAN+rVV10. It had 1 of its 24 columns turn over."}], "agreement": {"margin": 0.05, "all methods": {"on_each_member's_sign": {"agree": 4, "disagree": 0}, "on_each_pair's_order": {"agree": 6, "disagree": 0}}, "r²SCAN against r²SCAN+rVV10": {"on_each_member's_sign": {"agree": 4, "disagree": 0}, "on_each_pair's_order": {"agree": 6, "disagree": 0}, "mean_difference": 0.085, "mean_absolute_difference_as_percent_of_the_mean_size": 0.7, "mean_absolute_difference_in_changes_between_members_as_percent_of_their_mean_size": 11.4}, "PBEsol against r²SCAN+rVV10": {"on_each_member's_sign": {"agree": 4, "disagree": 0}, "on_each_pair's_order": {"agree": 6, "disagree": 0}, "mean_difference": 0.95, "mean_absolute_difference_as_percent_of_the_mean_size": 7.5, "mean_absolute_difference_in_changes_between_members_as_percent_of_their_mean_size": 6.9}, "LDA against r²SCAN+rVV10": {"on_each_member's_sign": {"agree": 4, "disagree": 0}, "on_each_pair's_order": {"agree": 6, "disagree": 0}, "mean_difference": 0.67, "mean_absolute_difference_as_percent_of_the_mean_size": 5.3, "mean_absolute_difference_in_changes_between_members_as_percent_of_their_mean_size": 14.7}, "HSE06 against r²SCAN+rVV10": {"on_each_member's_sign": {"agree": 4, "disagree": 0}, "on_each_pair's_order": {"agree": 6, "disagree": 0}, "mean_difference": 0.03, "mean_absolute_difference_as_percent_of_the_mean_size": 1.9, "mean_absolute_difference_in_changes_between_members_as_percent_of_their_mean_size": 30.5}}}, {"quantity": "the wurtzite phase's e33, in C/m²", "methods_and_checks": ["DFT, for one domain at 0 K, from structures that the learned potential PET-MAD proposed. Each functional has its own relaxations. Against measurements, the constants e of stress-free cells in r²SCAN+rVV10 had errors of −13 to +24% (14 values) in AlN and its alloys."], "members": [{"member": "Mg", "r²SCAN+rVV10": 1.9, "r²SCAN": 1.82, "PBEsol": 1.98, "LDA": 2.11, "HSE06": 1.86}, {"member": "Ca", "r²SCAN+rVV10": 1.49, "r²SCAN": 1.37, "PBEsol": 1.61, "LDA": 1.74, "HSE06": 1.3}, {"member": "Zn", "r²SCAN+rVV10": 1.61, "r²SCAN": 1.53, "PBEsol": 1.7, "LDA": 1.81, "HSE06": 1.57}, {"member": "Be", "r²SCAN+rVV10": 2.31, "r²SCAN": 2.21, "PBEsol": 2.51, "LDA": 2.7, "HSE06": 2.33}, {"member": "Sr", "note": "No value in r²SCAN+rVV10. It had 1 of its 24 columns turn over."}], "agreement": {"margin": 0.015, "all methods": {"on_each_member's_sign": {"agree": 4, "disagree": 0}, "on_each_pair's_order": {"agree": 6, "disagree": 0}}, "r²SCAN against r²SCAN+rVV10": {"on_each_member's_sign": {"agree": 4, "disagree": 0}, "on_each_pair's_order": {"agree": 6, "disagree": 0}, "mean_difference": -0.095, "mean_absolute_difference_as_percent_of_the_mean_size": 5.2, "mean_absolute_difference_in_changes_between_members_as_percent_of_their_mean_size": 5.1}, "PBEsol against r²SCAN+rVV10": {"on_each_member's_sign": {"agree": 4, "disagree": 0}, "on_each_pair's_order": {"agree": 6, "disagree": 0}, "mean_difference": 0.122, "mean_absolute_difference_as_percent_of_the_mean_size": 6.7, "mean_absolute_difference_in_changes_between_members_as_percent_of_their_mean_size": 14.2}, "LDA against r²SCAN+rVV10": {"on_each_member's_sign": {"agree": 4, "disagree": 0}, "on_each_pair's_order": {"agree": 6, "disagree": 0}, "mean_difference": 0.263, "mean_absolute_difference_as_percent_of_the_mean_size": 14.4, "mean_absolute_difference_in_changes_between_members_as_percent_of_their_mean_size": 22.2}, "HSE06 against r²SCAN+rVV10": {"on_each_member's_sign": {"agree": 4, "disagree": 0}, "on_each_pair's_order": {"agree": 6, "disagree": 0}, "mean_difference": -0.0625, "mean_absolute_difference_as_percent_of_the_mean_size": 4.0, "mean_absolute_difference_in_changes_between_members_as_percent_of_their_mean_size": 22.9}}}, {"quantity": "the wurtzite phase's d33 with its plane clamped, in pm/V", "methods_and_checks": ["DFT, for one domain at 0 K, from structures that the learned potential PET-MAD proposed. Each functional has its own relaxations. Against measurements, the constants d of stress-free cells in r²SCAN+rVV10 had errors of −22 to +28% (9 values) in AlN and its alloys."], "members": [{"member": "Mg", "r²SCAN+rVV10": 7.33, "r²SCAN": 6.98, "PBEsol": 8.43, "LDA": 8.74, "HSE06": 7.16}, {"member": "Ca", "r²SCAN+rVV10": 6.12, "r²SCAN": 5.66, "PBEsol": 7.28, "LDA": 7.58, "HSE06": 5.42}, {"member": "Zn", "r²SCAN+rVV10": 5.42, "r²SCAN": 5.15, "PBEsol": 6.2, "LDA": 6.35, "HSE06": 5.3}, {"member": "Be", "r²SCAN+rVV10": 8.63, "r²SCAN": 8.21, "PBEsol": 10.44, "LDA": 10.9, "HSE06": 8.81}, {"member": "Sr", "note": "No value in r²SCAN+rVV10. It had 1 of its 24 columns turn over."}], "agreement": {"margin": 0.05, "all methods": {"on_each_member's_sign": {"agree": 4, "disagree": 0}, "on_each_pair's_order": {"agree": 6, "disagree": 0}}, "r²SCAN against r²SCAN+rVV10": {"on_each_member's_sign": {"agree": 4, "disagree": 0}, "on_each_pair's_order": {"agree": 6, "disagree": 0}, "mean_difference": -0.375, "mean_absolute_difference_as_percent_of_the_mean_size": 5.5, "mean_absolute_difference_in_changes_between_members_as_percent_of_their_mean_size": 5.9}, "PBEsol against r²SCAN+rVV10": {"on_each_member's_sign": {"agree": 4, "disagree": 0}, "on_each_pair's_order": {"agree": 6, "disagree": 0}, "mean_difference": 1.21, "mean_absolute_difference_as_percent_of_the_mean_size": 17.6, "mean_absolute_difference_in_changes_between_members_as_percent_of_their_mean_size": 29.1}, "LDA against r²SCAN+rVV10": {"on_each_member's_sign": {"agree": 4, "disagree": 0}, "on_each_pair's_order": {"agree": 6, "disagree": 0}, "mean_difference": 1.52, "mean_absolute_difference_as_percent_of_the_mean_size": 22.1, "mean_absolute_difference_in_changes_between_members_as_percent_of_their_mean_size": 37.5}, "HSE06 against r²SCAN+rVV10": {"on_each_member's_sign": {"agree": 4, "disagree": 0}, "on_each_pair's_order": {"agree": 6, "disagree": 0}, "mean_difference": -0.203, "mean_absolute_difference_as_percent_of_the_mean_size": 4.3, "mean_absolute_difference_in_changes_between_members_as_percent_of_their_mean_size": 24.8}}}, {"quantity": "the wurtzite phase's thickness coupling kt², in %", "methods_and_checks": ["DFT, for one domain at 0 K, from structures that the learned potential PET-MAD proposed. Each functional has its own relaxations. Against measurements, the coupling of stress-free cells in r²SCAN+rVV10 had errors of −4 to +94% (7 values) in AlN and its alloys."], "members": [{"member": "Mg", "r²SCAN+rVV10": 11.9, "r²SCAN": 10.9, "PBEsol": 13.0, "LDA": 14.4, "HSE06": 11.5}, {"member": "Ca", "r²SCAN+rVV10": 7.5, "r²SCAN": 6.3, "PBEsol": 8.9, "LDA": 10.2, "HSE06": 5.7}, {"member": "Zn", "r²SCAN+rVV10": 7.4, "r²SCAN": 6.7, "PBEsol": 8.2, "LDA": 9.1, "HSE06": 7.2}, {"member": "Be", "r²SCAN+rVV10": 13.9, "r²SCAN": 12.8, "PBEsol": 16.5, "LDA": 18.3, "HSE06": 14.3}, {"member": "Sr", "note": "No value in r²SCAN+rVV10. It had 1 of its 24 columns turn over."}], "agreement": {"margin": 0.15, "all methods": {"on_each_member's_sign": {"agree": 4, "disagree": 0}, "on_each_pair's_order": {"agree": 5, "disagree": 1}}, "r²SCAN against r²SCAN+rVV10": {"on_each_member's_sign": {"agree": 4, "disagree": 0}, "on_each_pair's_order": {"agree": 5, "disagree": 0, "too_close_to_tell": 1}, "mean_difference": -1.0, "mean_absolute_difference_as_percent_of_the_mean_size": 9.8, "mean_absolute_difference_in_changes_between_members_as_percent_of_their_mean_size": 6.7}, "PBEsol against r²SCAN+rVV10": {"on_each_member's_sign": {"agree": 4, "disagree": 0}, "on_each_pair's_order": {"agree": 5, "disagree": 0, "too_close_to_tell": 1}, "mean_difference": 1.47, "mean_absolute_difference_as_percent_of_the_mean_size": 14.5, "mean_absolute_difference_in_changes_between_members_as_percent_of_their_mean_size": 23.8}, "LDA against r²SCAN+rVV10": {"on_each_member's_sign": {"agree": 4, "disagree": 0}, "on_each_pair's_order": {"agree": 5, "disagree": 0, "too_close_to_tell": 1}, "mean_difference": 2.82, "mean_absolute_difference_as_percent_of_the_mean_size": 27.8, "mean_absolute_difference_in_changes_between_members_as_percent_of_their_mean_size": 34.7}, "HSE06 against r²SCAN+rVV10": {"on_each_member's_sign": {"agree": 4, "disagree": 0}, "on_each_pair's_order": {"agree": 5, "disagree": 0, "too_close_to_tell": 1}, "mean_difference": -0.5, "mean_absolute_difference_as_percent_of_the_mean_size": 6.9, "mean_absolute_difference_in_changes_between_members_as_percent_of_their_mean_size": 28.5}}}, {"quantity": "the wurtzite phase's C33, in GPa", "methods_and_checks": ["DFT, for one domain at 0 K, from structures that the learned potential PET-MAD proposed. Each functional has its own relaxations. Against measurements, the stiffness of stress-free cells in r²SCAN+rVV10 had errors of −16 to +14% (19 values) in AlN and its alloys."], "members": [{"member": "Mg", "r²SCAN+rVV10": 259.0, "r²SCAN": 261.0, "PBEsol": 235.0, "LDA": 241.0, "HSE06": 260.0}, {"member": "Ca", "r²SCAN+rVV10": 243.0, "r²SCAN": 242.0, "PBEsol": 222.0, "LDA": 230.0, "HSE06": 240.0}, {"member": "Zn", "r²SCAN+rVV10": 297.0, "r²SCAN": 298.0, "PBEsol": 274.0, "LDA": 286.0, "HSE06": 296.0}, {"member": "Be", "r²SCAN+rVV10": 267.0, "r²SCAN": 269.0, "PBEsol": 241.0, "LDA": 247.0, "HSE06": 264.0}, {"member": "Sr", "note": "No value in r²SCAN+rVV10. It had 1 of its 24 columns turn over."}], "agreement": {"margin": 1.5, "all methods": {"on_each_member's_sign": {"agree": 4, "disagree": 0}, "on_each_pair's_order": {"agree": 6, "disagree": 0}}, "r²SCAN against r²SCAN+rVV10": {"on_each_member's_sign": {"agree": 4, "disagree": 0}, "on_each_pair's_order": {"agree": 6, "disagree": 0}, "mean_difference": 1.0, "mean_absolute_difference_as_percent_of_the_mean_size": 0.6, "mean_absolute_difference_in_changes_between_members_as_percent_of_their_mean_size": 5.9}, "PBEsol against r²SCAN+rVV10": {"on_each_member's_sign": {"agree": 4, "disagree": 0}, "on_each_pair's_order": {"agree": 6, "disagree": 0}, "mean_difference": -23.5, "mean_absolute_difference_as_percent_of_the_mean_size": 8.8, "mean_absolute_difference_in_changes_between_members_as_percent_of_their_mean_size": 9.4}, "LDA against r²SCAN+rVV10": {"on_each_member's_sign": {"agree": 4, "disagree": 0}, "on_each_pair's_order": {"agree": 6, "disagree": 0}, "mean_difference": -15.5, "mean_absolute_difference_as_percent_of_the_mean_size": 5.8, "mean_absolute_difference_in_changes_between_members_as_percent_of_their_mean_size": 18.8}, "HSE06 against r²SCAN+rVV10": {"on_each_member's_sign": {"agree": 4, "disagree": 0}, "on_each_pair's_order": {"agree": 6, "disagree": 0}, "mean_difference": -1.5, "mean_absolute_difference_as_percent_of_the_mean_size": 0.8, "mean_absolute_difference_in_changes_between_members_as_percent_of_their_mean_size": 8.2}}}]}